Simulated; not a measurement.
{"formula": "CuIn3Se5", "space_group": "P1", "property": "Raman spectrum", "method": {"name": "harmonic modes at Γ, from force constants by displacements in r²SCAN+rVV10, and Born charges and Raman tensors by perturbation theory in r²SCAN, with Placzek's formula for a powder's areas at 532 nm and 300 K, off resonance", "program": "The DFT code, with our own scripts for the modes, their symmetries and their areas", "known_error": "In our tests on 40 insulators, half of 110 measured Raman lines were met within 1.4%, and nine in ten within 7%."}, "notes": ["Strongest means of largest area. Widths aren't calculated, and a narrow line may stand taller.", "Only a few kinds of bond are examined in naming a mode's motion, so it may also stretch others.", "Copper's filled 3d levels lie too high in r²SCAN, which often makes the gap far too narrow, so the electrons' response may be several times too large.", "Stability away from Γ wasn't calculated.", "The remaining notes are on the crystal's structure and ground state.", "r²SCAN+rVV10 puts Cu's and Ag's filled d levels too high, so such a compound's gap is typically 0.6 to 1.1 eV too narrow, and can close."], "caution": "Some of these results are doubtful; see the notes after them.", "structure": {"cell": {"a": 5.736, "b": 7.06, "c": 7.08, "alpha": 80.2, "beta": 66.19, "gamma": 66.24}, "sites": [["Cu", "1a", 0, 0, 0], ["In", "1a", 0.4312, 0.3665, 0.8015], ["In", "1a", 0.6547, 0.5809, 0.1975], ["In", "1a", 0.8395, 0.8003, 0.5813], ["Se", "1a", 0.0921, 0.2536, 0.1195], ["Se", "1a", 0.2747, 0.4571, 0.484], ["Se", "1a", 0.4509, 0.7052, 0.9007], ["Se", "1a", 0.6509, 0.9188, 0.2889], ["Se", "1a", 0.9229, 0.0933, 0.683]], "relaxed_in": "r²SCAN+rVV10", "starting_structure": "a calculated one from the Materials Project"}, "values": {"lines_allowed_by_symmetry": 24, "strongest_line_cm-1": null, "strongest_line_percent_of_area": null, "strongest_line_efficiency_1e-9_per_cm_per_sr": null, "total_efficiency_1e-9_per_cm_per_sr": null, "lines": [{"frequency_cm-1": 58, "symmetry": "A", "area_percent_of_strongest": null, "kinetic_energy_and_motion": "In 50%, Se 39%"}, {"frequency_cm-1": 63, "symmetry": "A", "area_percent_of_strongest": null, "kinetic_energy_and_motion": "Se 39%, In 31%, Cu 30%"}, {"frequency_cm-1": 64, "symmetry": "A", "area_percent_of_strongest": null, "kinetic_energy_and_motion": "Se 36%, In 36%, Cu 28%"}, {"frequency_cm-1": 69, "symmetry": "A", "area_percent_of_strongest": null, "kinetic_energy_and_motion": "In 45%, Se 37%, Cu 17%"}, {"frequency_cm-1": 71, "symmetry": "A", "area_percent_of_strongest": null, "kinetic_energy_and_motion": "In 41%, Se 35%, Cu 24%"}, {"frequency_cm-1": 77, "symmetry": "A", "area_percent_of_strongest": null, "kinetic_energy_and_motion": "In 49%, Se 46%"}, {"frequency_cm-1": 82, "symmetry": "A", "area_percent_of_strongest": null, "kinetic_energy_and_motion": "In 55%, Se 37%"}, {"frequency_cm-1": 85, "symmetry": "A", "area_percent_of_strongest": null, "kinetic_energy_and_motion": "In 59%, Se 41%"}, {"frequency_cm-1": 104, "symmetry": "A", "area_percent_of_strongest": null, "kinetic_energy_and_motion": "Se 50%, In 36%"}, {"frequency_cm-1": 142, "symmetry": "A", "area_percent_of_strongest": null, "kinetic_energy_and_motion": "Se 66%, Cu 26%; stretches Cu–Se"}, {"frequency_cm-1": 158, "symmetry": "A", "area_percent_of_strongest": null, "kinetic_energy_and_motion": "Se 82%"}, {"frequency_cm-1": 165, "symmetry": "A", "area_percent_of_strongest": null, "kinetic_energy_and_motion": "Se 59%, Cu 35%; stretches Cu–Se"}, {"frequency_cm-1": 172, "symmetry": "A", "area_percent_of_strongest": null, "kinetic_energy_and_motion": "Se 73%, Cu 18%"}, {"frequency_cm-1": 177, "symmetry": "A", "area_percent_of_strongest": null, "kinetic_energy_and_motion": "Se 72%, In 19%"}, {"frequency_cm-1": 179, "symmetry": "A", "area_percent_of_strongest": null, "kinetic_energy_and_motion": "Se 66%, In 18%, Cu 15%"}, {"frequency_cm-1": 182, "symmetry": "A", "area_percent_of_strongest": null, "kinetic_energy_and_motion": "Se 66%, In 32%"}, {"frequency_cm-1": 189, "symmetry": "A", "area_percent_of_strongest": null, "kinetic_energy_and_motion": "Se 61%, Cu 23%, In 16%; stretches Cu–Se"}, {"frequency_cm-1": 194, "symmetry": "A", "area_percent_of_strongest": null, "kinetic_energy_and_motion": "Se 73%, In 27%"}, {"frequency_cm-1": 203, "symmetry": "A", "area_percent_of_strongest": null, "kinetic_energy_and_motion": "Se 63%, In 36%"}, {"frequency_cm-1": 206, "symmetry": "A", "area_percent_of_strongest": null, "kinetic_energy_and_motion": "Se 71%, In 28%"}, {"frequency_cm-1": 210, "symmetry": "A", "area_percent_of_strongest": null, "kinetic_energy_and_motion": "Se 62%, In 38%"}, {"frequency_cm-1": 221, "symmetry": "A", "area_percent_of_strongest": null, "kinetic_energy_and_motion": "Se 62%, In 38%"}, {"frequency_cm-1": 225, "symmetry": "A", "area_percent_of_strongest": null, "kinetic_energy_and_motion": "Se 57%, In 43%"}, {"frequency_cm-1": 231, "symmetry": "A", "area_percent_of_strongest": null, "kinetic_energy_and_motion": "Se 61%, In 38%"}], "optical_modes_by_where_symmetry_allows_them": {"Raman and infrared": "24A"}, "mean_electronic_permittivity": 8.56}, "ground_state": {"method": "r²SCAN+rVV10", "program": "dft", "energy_above_hull_meV_per_atom": 4, "magnetic_order": "none"}, "notes_on_the_results": {"notes": ["In r²SCAN+rVV10 the least direct gap is only 0.55 eV, under our limit of 0.7 eV, below which a response of third order depends strongly on the gap, and may not be converged. So the lines' areas are unsettled, and nothing that rests on them counts as a value.", "By the unsettled areas, the line of largest area, at 158 cm⁻¹ and of symmetry A, has an efficiency of 8718 × 10⁻⁹ per cm and steradian, and 24% of the area of all the transverse lines. Together, they have 36018 × 10⁻⁹ per cm and steradian.", "The line at 142 cm⁻¹ is 75% as strong as the strongest, so the calculation's error could make them change places.", "In the vibration at 158 cm⁻¹, with the largest move of an atom taken as 0.1 Å, the first-order changes of length include +0.04 to +0.13 Å for Cu–Se (2.39 to 2.49 Å long, and changing most at 2.42) and −0.08 to 0.00 Å for In–Se (2.57 to 2.67 Å long, and changing most at 2.64).", "For the three strongest lines by the unsettled areas, the sites with at least 15% of the kinetic energy are: Se3 (23%), Se2 (20%) and Se1 (18%) in the A line at 158 cm⁻¹; Cu (26%), Se1 (19%) and Se5 (16%) in the A line at 142 cm⁻¹; In1 (29%), Se5 (25%) and Se1 (22%) in the A line at 203 cm⁻¹. An element's sites are numbered in the structure's order.", "With a least direct gap of only 0.55 eV in r²SCAN+rVV10, the Raman strengths are rough, and in our test a gap of 1.2 eV gave ZnO the wrong strongest line. They grow fast as a gap narrows, so any error in the gap shows in them, and a laser of 2.33 eV that is near the real gap, or above it, gives other strengths, by resonance.", "Polar modes are given at their transverse frequencies, with only the Raman area that is scattered within about 15 cm⁻¹ of those. Their longitudinal and oblique waves scatter at other frequencies, up to 241 cm⁻¹, and are left out of the lines, the total and the shares."]}, "run_times": {"this_property": ["r²SCAN+rVV10 finite-difference Γ-point phonons with their ground state (9 atoms, 210 k-points): 21 s on one H100 GPU.", "r²SCAN DFPT permittivity and Born charges with their ground state (9 atoms, 210 k-points, further k-points of its own for the field's response): 11 s on one H100 GPU.", "r²SCAN DFPT Raman tensors and χ⁽²⁾ with their ground state (9 atoms, 4×4×4 k-mesh, 252-point k-mesh for the density and further k-points of its own for the field's response): 2.1 h on 16 vCPUs (Intel Xeon).", "Together these used 33 vCPU-hours and 32 s of an H100."]}}